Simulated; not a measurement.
{"formula": "GdPaMn4Si4", "space_group": "P4/mmm", "property": "relaxed structure and formation energy", "method": {"name": "r²SCAN", "program": "dft", "known_error": "On compounds of Pa to Cm in our tests, with or without rVV10, it missed over 50 measured formation enthalpies by 0.07 to 0.08 eV per atom and 147 volumes by 2.2% on average. Its competing phases and elements may have used any of our builds. Put on one zero, their energies agreed within 0.13 meV per atom in nine of ten, but about one magnetic run in fifty ended in another state."}, "notes": ["A learned potential took the relaxation's first steps, and DFT finished it. No distortion of lower symmetry was looked for, except any that an order of spins or orbitals brings, so the crystal may be unstable against one.", "The values with spin–orbit coupling rest on a further run, with no atom moved and the spins started along c. All the others leave it out. With Pa to Cm we haven't tested the coupling's effect on the formation energy against measurement, and it can differ much between functionals and between programs.", "The hull is built from a list of measured and predicted phases of these elements, in the same method. Most of those were relaxed by a learned potential and then loosely by DFT, which in a few left the potential's cell as it was.", "In our tests the cohesive energies of 22 transition metals missed by 0.4 eV per atom on average, and a compound carries its elements' errors in proportion.", "In our tests the cohesive energies of Th to Cm missed by up to 1 eV per atom.", "The states at the Fermi level are averaged over about 0.1 eV.", "A label such as Si1 counts that element's sites, in the structure's order.", "Our list of phases has no other structure of this formula, so none was compared.", "Few compounds of Pa have been made, so a missing competing phase is likelier than usual.", "Protactinium has no stable isotope, so this crystal is radioactive.", "DFT can miss strong correlation in the 5f bands of protactinium, so the real states at the Fermi level may be quite different.", "r²SCAN can give a metal moments that are too large, or that the real one lacks, and can choose the wrong order.", "r²SCAN's large moments on Mn made several metals' volumes over 5% too large in our tests."], "caution": "Some of these results are doubtful; see the notes after them.", "values": {"formation_energy_eV_per_atom": -0.575, "energy_above_hull_meV_per_atom": 0, "cohesive_energy_eV_per_atom": 4.77, "band_gap_eV": 0.0, "states_at_fermi_level_per_eV_per_atom": 0.54, "unenhanced_sommerfeld_coefficient_mJ_per_K2_per_mol_of_atoms": 1.28, "density_g_per_cm3": 7.18, "volume_Å3_per_atom": 16.67, "magnetic_order": "ferrimagnetic", "kind_of_order_is_decided_in_this_method": false, "net_moment_μB_per_formula_unit": 7.41, "formation_energy_with_spin_orbit_eV_per_atom": -0.584, "band_gap_with_spin_orbit_eV": 0.0, "states_at_fermi_level_with_spin_orbit_per_eV_per_atom": 0.56, "dimensions_of_bonding": 3, "is_polar": false, "nearest_neighbours_Å": {"Si–Si": 2.36, "Mn–Si": 2.45, "Pa–Si": 3.04, "Gd–Si": 3.06}, "neighbours": {"Gd": "8 Si at 3.06 Å and 8 Mn at 3.33 Å", "Pa": "8 Si at 3.04 Å and 8 Mn at 3.29 Å", "Mn": "4 Si at 2.45 Å, 4 Mn at 2.80 Å, 2 Pa at 3.29 Å and 2 Gd at 3.33 Å", "Si1": "1 Si at 2.36 Å, 4 Mn at 2.45 Å and 4 Pa at 3.04 Å", "Si2": "4 Mn at 2.45 Å, 1 Si at 2.47 Å and 4 Gd at 3.06 Å"}, "shortest_distances_of_other_pairs_Å": {"Gd–Gd": 3.96, "Pa–Pa": 3.96}, "lowest_mixture_of_other_formulas": [{"formula": "GdMn2Si2", "space_group": "I4/mmm", "share_of_atoms": 0.5, "formation_energy_eV_per_atom": -0.609, "structure_is_from": "the Materials Project"}, {"formula": "PaMn2Si2", "space_group": "I4/mmm", "share_of_atoms": 0.5, "formation_energy_eV_per_atom": -0.536, "structure_is_by_analogy": true}], "energy_above_that_mixture_meV_per_atom": -2}, "structure": {"cell": {"a": 3.964, "c": 10.611}, "sites": [["Gd", "1a", 0, 0, 0], ["Pa", "1d", 0.5, 0.5, 0.5], ["Mn", "4i", 0, 0.5, 0.2525], ["Si", "2g", 0, 0, 0.3887], ["Si", "2h", 0.5, 0.5, 0.1162]], "relaxed_in": "r²SCAN", "before_relaxation": {"source": "a calculated one, made by putting other elements into a structure from the Materials Project or the Crystallography Open Database and relaxing it with the learned potential PET-OMat", "space_group": "P4/mmm", "cell": {"a": 3.906, "c": 10.272}, "sites": [["Gd", "1a", 0, 0, 0], ["Pa", "1d", 0.5, 0.5, 0.5], ["Mn", "4i", 0, 0.5, 0.2536], ["Si", "2g", 0, 0, 0.3809], ["Si", "2h", 0.5, 0.5, 0.1216]]}}, "notes_on_the_results": {"notes": ["The formation energy is relative to ferromagnetic hcp Gd, tetragonal Pa, antiferromagnetic δ-Mn (lower in r²SCAN than its usual form) and diamond Si.", "The magnetic order is undecided, since most of the net moment is that of Gd spins, alone or in chains or layers, on which the other spins' couplings largely cancel, and no order was obtained that differs only in that these alternate."]}, "run_times": {"relaxation_and_ground_state": ["The learned potential PET-OMat, first guess at the structure, which DFT may not use (10 atoms): 11 s on 4 vCPUs (AMD EPYC).", "r²SCAN single point, 26 runs (spin-polarised): from 16 s (10 atoms, 64 k-points) to 77 s (20 atoms, 98 k-points, light settings) on 4 vCPUs (Intel Xeon), summing to 14 min.", "r²SCAN single point, 11 runs (spin-polarised): from 9 s (10 atoms, 588 k-points) to 40 s (20 atoms, 100 k-points, light settings) on 16 vCPUs, summing to 4.5 min.", "r²SCAN relaxation, 8 runs (spin-polarised, 6 steps): from 12 s (10 atoms, 256 k-points) to 47 s (20 atoms, 128 k-points) on 16 vCPUs (Intel Xeon), summing to 3.2 min.", "r²SCAN single point, 3 runs (10 atoms, spin-polarised, light settings): from 55 s to 67 s (both of those: 196 k-points) on 4 vCPUs (Intel Xeon), summing to 3.0 min.", "r²SCAN single point with band energies (10 atoms, 648 k-points, bands at 261 k-points, spin-polarised): 55 s on 16 vCPUs (Intel Xeon).", "r²SCAN single point with density of states (10 atoms, 120 k-points, 960-point k-mesh for the density of states, spin-polarised): 18 s on 16 vCPUs (Intel Xeon).", "r²SCAN+SOC single point with density of states (10 atoms, 120 k-points, 960-point k-mesh for the density of states): 88 s on 16 vCPUs (Intel Xeon).", "Together these used 3.9 vCPU-hours."]}}